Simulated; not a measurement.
{"formula": "MgZnS2", "space_group": "P3m1", "property": "electric field gradients and quadrupole couplings", "method": {"name": "r²SCAN", "program": "dft", "known_error": "In our tests on 74 crystals, 83 quadrupole couplings of various elements lay typically 10% from the measured ones, and within 25% four times in five, though small ones can be far off."}, "notes": ["The gradients are for atoms at rest. Vzz is the tensor's principal value of largest size. A coupling is the size of eQVzz/h, for the isotope's tabulated quadrupole moment Q (Stone, IAEA, INDC(NDS)-0833, 2021). A site's number counts its element's sites in the structure's order.", "The remaining notes are on the crystal's structure and ground state.", "The gap in r²SCAN is typically 20 to 30% too narrow, by our tests."], "structure": {"cell": {"a": 3.91, "c": 6.384}, "sites": [["Mg", "1a", 0, 0, 0], ["Zn", "1b", "1/3", "2/3", 0.498], ["S", "1a", 0, 0, 0.6145], ["S", "1b", "1/3", "2/3", 0.132]], "relaxed_in": "r²SCAN", "starting_structure": "a calculated one from the Open Quantum Materials Database"}, "values": {"sites": {"Mg": {"Vzz_1e21_V_per_m2": 0.176, "asymmetry": 0.0, "isotope": "25Mg", "quadrupole_coupling_size_MHz": 0.845, "highest_NQR_line_MHz": 0.254}, "Zn": {"Vzz_1e21_V_per_m2": -0.51, "asymmetry": 0.0, "Vzz_axis": "along c (towards a neighbouring S)", "isotope": "67Zn", "quadrupole_coupling_size_MHz": 1.52, "highest_NQR_line_MHz": 0.456}, "S1": {"Vzz_1e21_V_per_m2": -4.29, "asymmetry": 0.0, "isotope": "33S", "quadrupole_coupling_size_MHz": 7.21, "highest_NQR_line_MHz": 3.6}, "S2": {"Vzz_1e21_V_per_m2": 4.35, "asymmetry": 0.0, "isotope": "33S", "quadrupole_coupling_size_MHz": 7.3, "highest_NQR_line_MHz": 3.65}}}, "ground_state": {"method": "r²SCAN", "program": "dft", "energy_above_hull_meV_per_atom": 32, "magnetic_order": "none"}, "run_times": {"this_property": ["r²SCAN single point with electric field gradients (4 atoms, 450 k-points): 5 s on 4 vCPUs (AMD EPYC)."]}}